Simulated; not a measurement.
{"formula": "Li2NiH6", "space_group": "Fm-3m", "property": "orbital make-up of the electronic states", "method": {"name": "r²SCAN, with Löwdin's projections of the states", "program": "our DFT code", "known_error": "In our tests on 61 crystals, our DFT code and VASP agreed within 0.05 eV on a centre and 1 point on a share nine times in ten, but another choice of orbitals often changes a share by 10 to 60% of itself, and typically moves a centre by 0.1 eV, or by 0.3 for an early metal's d and 0.7 for a metal's p."}, "notes": ["Our DFT code projects the states on free atoms' orbitals, made orthogonal by Löwdin's method, and our own script averages over energy, so counts and shares are approximate.", "A shell's centre is the mean energy of the middle 80% of its filled states, over all its element's atoms, and its marks are the means around their 10% and 90% points. Its count includes its share of the bonds, so a formally empty shell has one too.", "Energies are from the valence-band top, and states are counted down to −12 eV. A shell may have gaps between its marks, so its centre is a mean and needn't be a level. Weight in a distant band can pull a mark far out, and the centre too.", "The shares of the highest filled and the lowest empty state are means over any states that are degenerate with them. Those within 0.3 eV can differ, since a flatter band nearby can outweigh that state.", "The rest of the states lies in shells that aren't named, such as most elements' outer s, or in no orbital, as between the atoms. Most metals' empty p shells aren't projected on, so their neighbours' counts and shares take in part of that weight.", "The remaining notes are on the crystal's structure and ground state.", "The gap in r²SCAN is typically 20 to 30% too narrow, by our tests."], "values": {"filled_shells": {"Ni 3d": {"electrons_per_atom": 8.7, "centre_eV": -1.49, "lower_mark_eV": -3.3, "upper_mark_eV": -0.8}, "H 1s": {"electrons_per_atom": 1.3, "centre_eV": -2.25, "lower_mark_eV": -5.5, "upper_mark_eV": -0.4}}, "shares_within_0.3_eV_of_the_valence_band_top_percent": {"H 1s": 92, "Ni 3d": 3, "the rest": 5}, "shares_within_0.3_eV_of_the_conduction_band_bottom_percent": {"H 1s": 54, "Ni 3d": 39, "the rest": 7}, "shares_of_the_highest_filled_state_percent": {"H 1s": 95, "the rest": 5}, "shares_of_the_lowest_empty_state_percent": {"H 1s": 53, "Ni 3d": 41, "the rest": 7}}, "structure": {"cell": {"a": 6.371}, "sites": [["Li", "8c", 0.25, 0.25, 0.25], ["Ni", "4a", 0, 0, 0], ["H", "24e", 0.2323, 0, 0]], "relaxed_in": "r²SCAN", "starting_structure": "a calculated one from the Alexandria database"}, "ground_state": {"method": "r²SCAN", "program": "our DFT code", "energy_above_hull_meV_per_atom": 8, "magnetic_order": "none"}, "run_times": {"this_property": ["Our DFT code, r²SCAN single point with density of states (9 atoms, 7×7×7 k-mesh, 15×15×15 k-mesh for the density of states): 11 s on 4 vCPUs (Intel Xeon)."]}}